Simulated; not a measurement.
{"defect": "interstitial H", "place": "1.8 Å into the amorphous SiO₂ from interface 1, the Ga face, (0001), of GaN under SiO₂", "stack": "SiO₂ on the polar faces of GaN", "series": ["interstitial H in a stack of SiO₂ on the polar faces of GaN, by its depth at interface 1, the Ga face, (0001), of GaN under SiO₂"], "model": "The clean cell has 266 atoms and is 11.5 × 11.5 Å in the plane. It repeats 12 Å of GaN and 13 Å of amorphous SiO₂, with no vacuum. In the plane the GaN has r²SCAN's lattice constant (a = 3.184 Å). The film is one small, fully bonded network of about 2.3 g/cm³, which stands in for the glass. Interface 1 has 12 Ga–O bonds to the film. Interface 2 has seven N–Si and four N–Ga bonds to the film, with four Ga atoms in the film beside it. Both faces' bonding was chosen by counting electrons, to fill every bond and to offset the crystal's polarisation. The cell has one threefold Ga atom and three threefold O atoms. The cell is one of 48 networks that were annealed by switching bonds under a model of springs, with six H atoms on chosen sorts of site. The learned potential PET-MAD relaxed the lowest, and r²SCAN chose among eight for a low energy, a clean gap, a small field in the channel and a usual density. The cell was aged until 47 anneals and pushes with PET-MAD proposed nothing that r²SCAN put 0.01 eV lower. r²SCAN then relaxed its atoms and its period. A real interface has many local structures, and this is only one.", "method": "Plane-wave PAW DFT in our DFT code, with waves that fade out about a cutoff of 510 eV and end at 561, the one k-point (¼, ¼, ¼) and 0.01 eV of Gaussian smearing. The meta-GGA r²SCAN and the screened hybrid HSE06 each relaxed all the atoms, at a fixed lattice. The learned potential PET-MAD, which knows no charge, relaxed 78 starts near this site and proposed 28 forms. Rough neutral single points, and then the relaxed states' orbitals, suggested which charges could be stable with the Fermi level between about -1.0 and 4.8 eV on HSE06's scale below. No charge past ±4 was tried, nor past ±2 in a cell that differs from the clean one only by an O atom or an added H. r²SCAN relaxed the likeliest forms, and some that were built by rule, with the charge +1, 0 or −1. In each charge that it held, it also relaxed any new form among the lowest two that another learned potential found from those forms and 32 or more distortions. That search had two rounds, whose starts and forms are counted together, repeats included. The second had more and other distortions, and handed up to twice as many forms to r²SCAN. HSE06 relaxed the lowest of them and further starts, with the charge +1, 0 or −1. Each charge's lowest state was then solved again, in every functional, with a free spin and a search for lower electronic states. A charge counts only if it stays at the defect. Its periodic images are removed by this study's own solution of Komsa and Pasquarello's model, with a Gaussian charge and a fitted dipole between layers of calculated permittivity, lined up at the far atoms. As a check, HSE06 relaxed each state again in a cell of twice the area, without that search. A layer's band edges are calculated apart, in the same functional on a k-mesh, and lined up by the potential at its inner atoms. They are the bulk material's, and lack a thin layer's confinement, though a monolayer's are those of the lone sheet. A crystal's have r²SCAN's shift from spin–orbit coupling, which nothing else has, and a glass's lie in the tails of its bands. No energy has vibrations or temperature.", "known_errors": "Against 10 measured levels of dangling bonds at Si and SiC under SiO₂, HSE06 was 0.58 eV off on average (28% of the gap). That failed our check, as it did no better between like cases than predicting no change. On Si its +1/0 levels were on average 0.31 eV too low (28%), and its 0/−1 levels 0.13 eV too high (12%). On SiC those of a C adatom over a second-layer C, which may not be the measured centre, were 2.01 eV too high (62%). On the hollow site, which was tried afterwards, its +1/0 level was 0.43 eV too low (13%), and its 0/−1 level 0.92 eV too high (28%). Against 46 measured levels of main-group defects in bulk crystals, placed in the middle of such stacks' channels, HSE06 gave a value for 43, and was 0.13 eV off on average (7% of the gap). That missed our marks, but beat predicting no change between like cases. Against 24 measured levels of transition metals placed likewise, HSE06 was 0.18 eV off on average (13% of the gap). That passed our check. Against 9 measured levels in insulators, which are less surely assigned, HSE06 gave a value for 7, and was 0.54 eV off on average (8% of the insulator's calculated gap), mostly too low. That missed our marks, but beat predicting no change between like cases. Against 36 measured valence offsets at insulators, HSE06 was 0.73 eV off on average (36% of their size), mostly too low. That missed our marks, but beat predicting no change between like cases. HSE06's isotropic hyperfine couplings were a median of 22% from 9 measured ones. That missed our marks, but beat predicting no change between like cases. This stack's HSE06 barrier for holes from GaN into amorphous SiO₂, at its (0001) face, is 1.16 eV (53%) under the median of 4 laboratories' measurements, which span 1.4 eV. This stack's HSE06 barrier for holes from GaN into amorphous SiO₂, at its (000-1) face, is 1.60 eV (60%) under the median of 2 laboratories' measurements, which span 1.1 eV. This stack's HSE06 barrier for electrons from GaN into amorphous SiO₂, at its (0001) face, is 0.31 eV (11%) over one laboratory's measurement. This stack's HSE06 barrier for electrons from GaN into amorphous SiO₂, at its (000-1) face, is 1.10 eV (52%) over one laboratory's measurement. A 4×4 k-mesh moved r²SCAN's formation energies of seven defects by up to 0.03 eV (about 1%) in a stack on Si that is 12 Å wide, and a Si vacancy's by 0.18 eV (about 5%) in one of 11 Å. The search for forms had one round unless the method says two, and it can miss a lower one, above all in a glass. After one round, a harder search put some charge over 0.1 eV lower in r²SCAN in 18 of 70 random defects, by 0.55 eV on average (19% of those formation energies) and up to 1.3. After two, a third round did so in 8 of 50 others, by 0.47 eV on average (23% of those formation energies) and up to 1.0. A state with fewer than two unpaired electrons had our DFT code's light search for lower electronic states, and its standard one lowered none of 180 such states. In 139 defects, VASP's r²SCAN levels on the same structures differed by 0.02 eV on average (0.8% of the first layer's HSE06 gap).", "notes": ["The defect may have further levels in its own layer's wider gap, since a charge whose orbital lies in the bands of GaN can't be kept on it here."], "conventions": "Edges, levels and orbitals count from each functional's own valence edge of GaN, where that layer comes nearest to the defect. A formation energy has the Fermi level there, and exchanges atoms with H₂ molecules. Atoms keep their numbers in the clean stack. The near atoms' places count from the defect's centre, with z across the layers. Each is at its periodic image nearest that, so a bond may cross the cell's edge. An IAO charge is an atom's charge in our DFT code's intrinsic atomic orbitals. A distortion includes any shift of whole layers against each other, which so small a cell can exaggerate.", "band_edges_eV": {"HSE06": {"GaN": {"valence": 0.0, "conduction": 3.21}, "amorphous SiO₂": {"valence": -1.05, "conduction": 6.43}}, "HISS": {"GaN": {"valence": 0.0, "conduction": 4.06}, "amorphous SiO₂": {"valence": -1.33, "conduction": 7.21}}, "TASK": {"GaN": {"valence": 0.0, "conduction": 3.11}, "amorphous SiO₂": {"valence": -0.92, "conduction": 7.57}}, "r²SCAN": {"GaN": {"valence": 0.0, "conduction": 2.36}, "amorphous SiO₂": {"valence": -0.76, "conduction": 5.6}}, "G₀W₀ from HSE06, in the bulk crystal, on HSE06's scale, with no like correction to the defect's levels": {"known_error": "G₀W₀'s edges aren't shown to be better than the hybrids'. It has no vertex terms or vibrations, its gap of Si is 1.41 eV, or 26% over the 1.12 measured at room temperature, and a start from r²SCAN made seven crystals' gaps 6 to 15% narrower.", "GaN": {"valence": -0.8, "conduction": 3.11}}}, "lowest held charges as the Fermi level rises through the gap of GaN": {"HSE06": ["+1", "−1"], "HISS": ["+1", "−1"], "TASK": ["+1", "−1"], "r²SCAN": ["+1", "−1"]}, "charge_transition_levels": [{"charges": "+1/−1", "eV": {"HSE06": 2.54, "HISS": 2.98, "TASK": 1.8, "r²SCAN": 1.87}, "against GaN": {"in the gap": ["HSE06", "HISS", "TASK", "r²SCAN"]}, "in_HSE06": {"both_charges_can_be_the_lowest": true, "mass_weighted_distortion_angstrom_root_u": 9.3, "note": "The two charges differ in their bonds, so the distortion and any relaxation energy include that rebonding, which may have a barrier.", "from the edges of GaN, eV": {"over_valence": 2.54, "under_conduction": 0.67}, "from the edges of amorphous SiO₂, eV": {"over_valence": 3.58, "under_conduction": 3.89}, "eV in a cell of twice the area": 2.51}}], "charge_states": [{"charge": "+1", "formation_energy_eV": {"HSE06": -2.58, "HISS": -3.11, "r²SCAN": -1.92}, "in_HSE06": {"net_spin_moment_mu_B": 0, "atoms": [{"atom": "H267", "bonds_angstrom": {"O241": 0.967}, "iao_charge": 0.42}, {"atom": "Ga136", "bonds_angstrom": {"N129": 1.875, "N122": 1.896, "N121": 1.902}, "bond_angles_degrees": [114.1, 118.4, 118.6], "iao_charge": 0.97, "iao_charge_in_the_clean_stack": 0.96}, {"atom": "O153", "bonds_angstrom": {"Si185": 1.622, "Ga150": 1.843}, "bond_angles_degrees": [118.2], "iao_charge": -0.86, "iao_charge_in_the_clean_stack": -0.81}], "new_bonds_angstrom": {"O241–H267": 0.97}, "broken_bonds_angstrom": {"Ga136–O153": 2.94}, "largest_move_of_a_host_atom_angstrom": {"within 5 Å": 0.54, "beyond": 0.29}, "included_correction_for_periodic_images_eV": 0.13, "near_atoms_angstrom": {"H267": [0.0, 0.0, 0.0], "O241": [-0.54, 0.6, -0.54], "Si204": [-1.08, 2.06, 0.23], "O254": [0.12, 0.06, 2.36], "O260": [1.54, -1.53, 0.95], "Ga147": [-0.71, 0.25, -2.54], "Si182": [0.5, -1.52, 2.18], "O243": [0.22, 2.88, 0.69], "O265": [-2.1, 1.77, 1.43], "O247": [0.18, -3.03, -0.77], "O233": [-0.62, -2.63, 1.75], "Si201": [1.6, -2.8, -0.07], "N133": [0.55, -1.09, -3.12], "O261": [-1.91, 2.7, -0.94], "Si207": [0.93, 1.2, 3.23], "Ga149": [2.4, -0.75, -2.67], "O152": [2.65, -2.34, -1.24], "O153": [2.22, 3.04, -0.94], "Ga150": [1.57, 2.52, -2.59], "Si185": [1.26, 3.95, 0.01], "N129": [1.88, 4.28, -3.34], "Ga136": [3.61, 4.79, -2.85], "N121": [5.01, 3.51, -3.03], "N122": [4.45, -4.86, -3.17]}}, "change of HSE06's formation energy in a cell of twice the area, eV": 0.02}, {"charge": "−1", "formation_energy_eV": {"HSE06": 2.5, "HISS": 2.84, "r²SCAN": 1.82}, "in_HSE06": {"net_spin_moment_mu_B": 0, "atoms": [{"atom": "H267", "bonds_angstrom": {"Ga149": 1.536}, "iao_charge": -0.08}, {"atom": "Ga149", "bonds_angstrom": {"H267": 1.536, "N123": 1.969, "N133": 2.0, "N135": 2.009}, "bond_angles_degrees": [104.7, 105.6, 106.5, 108.9, 112.6, 118.0], "iao_charge": 0.65, "iao_charge_in_the_clean_stack": 0.98}, {"atom": "O152", "bonds_angstrom": {"Si201": 1.594, "Ga148": 1.802}, "bond_angles_degrees": [125.2], "iao_charge": -0.87, "iao_charge_in_the_clean_stack": -0.81}], "new_bonds_angstrom": {"Ga149–H267": 1.54}, "broken_bonds_angstrom": {"Ga149–O152": 3.2}, "largest_move_of_a_host_atom_angstrom": {"within 5 Å": 1.09, "beyond": 0.35}, "localised_orbitals": [{"eV": 0.22, "spin": "both", "filling": 1.0, "share_on_the_near_atoms": 0.67, "largest_shares": {"H267": 0.28, "N135": 0.09, "N133": 0.06, "Ga149": 0.06}}], "included_correction_for_periodic_images_eV": 0.14, "near_atoms_angstrom": {"O241": [-0.72, 0.59, -0.66], "Si204": [-0.95, 2.02, 0.06], "O254": [0.29, -0.02, 2.31], "H267": [2.34, -0.4, -0.96], "Ga147": [-0.75, 0.27, -2.45], "O260": [1.81, -1.76, 1.01], "Si182": [0.65, -1.61, 2.11], "O243": [0.5, 2.72, 0.38], "O265": [-1.89, 1.9, 1.39], "O247": [0.43, -3.06, -0.8], "O233": [-0.54, -2.68, 1.73], "N133": [0.49, -1.05, -3.17], "Ga149": [2.3, -0.55, -2.48], "Si207": [1.03, 1.14, 3.17], "Si201": [1.82, -3.07, 0.02], "O261": [-1.8, 3.01, -0.87], "N135": [2.8, 1.25, -3.22], "O152": [3.12, -3.2, -0.9], "N123": [3.58, -1.8, -3.32], "Ga148": [3.12, -3.56, -2.66]}}, "change of HSE06's formation energy in a cell of twice the area, eV": -0.03, "higher_forms_without_the_electronic_search": {"r²SCAN": [{"eV_higher": 0.61, "net_spin_moment_mu_B": 0, "new_bonds_angstrom": {"Ga120–Ga149": 2.85, "Ga120–Ga150": 2.63, "N135–H267": 1.02}, "broken_bonds_angstrom": {"Ga120–N135": 3.33, "Ga137–O151": 2.46, "Ga149–O152": 3.28, "Ga150–O153": 3.13}}, {"eV_higher": 1.08, "net_spin_moment_mu_B": 0, "new_bonds_angstrom": {"Ga150–H267": 1.51}, "broken_bonds_angstrom": {"Ga150–O153": 2.95}}, {"eV_higher": 1.73, "net_spin_moment_mu_B": 0, "new_bonds_angstrom": {"Si182–H267": 1.45, "Si201–O233": 1.78}, "broken_bonds_angstrom": {"Si182–O233": 2.52}}]}}], "charges_tried_and_not_held": {"HSE06": {"0": "the charge or a change of bonds went elsewhere in the stack"}, "r²SCAN": {"0": "the charge or a change of bonds went elsewhere in the stack"}}, "agreement_of_the_functionals": {"formation_energies_of_one_sign": "2 of 2"}, "run_times": ["r²SCAN relaxation in our DFT code, 20 runs (266 to 267 atoms): 59 to 3,780 s each on 16 vCPUs (AMD EPYC, Intel Xeon).", "search of the defect's forms with the learned potential PET-MAD, 2 runs (267 atoms): 526 to 661 s each on 16 vCPUs (AMD EPYC).", "r²SCAN single point with a search for lower states in our DFT code, 3 runs (266 to 267 atoms): 162 to 390 s each on 16 vCPUs (AMD EPYC, Intel Xeon).", "r²SCAN rough single points on the proposed forms in our DFT code, 5 runs (267 atoms): 67 to 428 s each on 16 vCPUs (AMD EPYC, AMD EPYC 9755, Intel Xeon).", "relaxations with a learned potential, and not DFT, 4 runs (267 atoms): 10 to 15 s each on one shared H100.", "HSE06 relaxation in our DFT code, 3 runs (266 to 267 atoms): 371 to 896 s each on 16 vCPUs (AMD EPYC, Intel Xeon).", "HSE06 single point with a search for lower states in our DFT code (266 atoms): 41 s on one H200.", "HSE06 relaxation in our DFT code, 2 runs (267 atoms): 814 to 1,448 s each on 32 vCPUs (AMD EPYC, Intel Xeon).", "HSE06 single point with a search for lower states in our DFT code, 2 runs (267 atoms): 715 to 1,886 s each on 32 vCPUs (AMD EPYC, Intel Xeon).", "HISS single point with a search for lower states in our DFT code, 2 runs (267 atoms): 864 to 1,602 s each on 32 vCPUs (AMD EPYC, Intel Xeon).", "HISS single point with a search for lower states in our DFT code (266 atoms): 93 s on one H200.", "TASK single point with a search for lower states in our DFT code, 3 runs (266 to 267 atoms): 142 to 513 s each on 16 vCPUs (AMD EPYC, Intel Xeon).", "HSE06 relaxation in our DFT code (532 atoms): 36 s on one H200.", "HSE06 relaxation in our DFT code, 2 runs (533 atoms): 46 to 50 s each on one H100."]}